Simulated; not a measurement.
{"formula": "Ta3NbFe2", "space_group": "P4/mmm", "property": "Bader charges", "method": {"name": "r²SCAN, with Bader's analysis of the density", "program": "our DFT code", "known_error": "In our tests on over 100 crystals, our DFT code's and VASP's mean charges of an element differed by 0.01 e in the median, and by about 0.3 e at most, in perchlorates, where our DFT code's match a calculation with all the electrons."}, "notes": ["Sites are numbered by element in the order of the structure's list, and are given only where an element's atoms differ by 0.05 e or more.", "A Bader charge is not an oxidation state: in a salt it's usually smaller, and in an alloy it also counts how the atoms share the space.", "Our own script averages the atoms' charges, and gives any maximum of the density on a bond between two like atoms of a non-metal or metalloid to those atoms.", "Electrons between the atoms, as in an electride, count as an atom's unless the density has a maximum there.", "The values leave out spin–orbit coupling.", "The remaining notes are on the crystal's structure and ground state.", "r²SCAN puts the magnetic metals Cr, Fe and Co too low in energy beside many of their compounds, so one that has been made can seem unstable, most of all where that element is among its competing phases.", "r²SCAN can give a metal moments that are too large, or that the real one lacks, and can choose the wrong order."], "caution": "The crystal's structure or ground state is in some doubt; see the notes after the results.", "structure": {"cell": {"a": 3.138, "c": 9.565}, "sites": [["Ta", "1a", 0, 0, 0], ["Ta", "2g", 0, 0, 0.3159], ["Nb", "1d", 0.5, 0.5, 0.5], ["Fe", "2h", 0.5, 0.5, 0.158]], "relaxed_in": "r²SCAN", "starting_structure": "a calculated one from the Alexandria database"}, "values": {"mean_charges_e": {"Ta": 0.49, "Nb": 0.13, "Fe": -0.79}, "charges_of_unlike_sites_e": {"Ta1": 0.8, "Ta2": 0.33}, "mean_basin_volumes_Å3": {"Ta": 16.2, "Nb": 16.4, "Fe": 14.6}}, "ground_state": {"method": "r²SCAN", "program": "our DFT code", "energy_above_hull_meV_per_atom": 72, "magnetic_order": "antiferromagnetic", "kind_of_order_is_decided_in_this_method": false}, "notes_on_the_results": {"notes": ["The remaining notes are on the crystal's structure and ground state.", "The magnetic order is undecided, since the lowest states are too close to rank with confidence."]}, "run_times": {"this_property": ["Our DFT code, r²SCAN single point with Bader charges (12 atoms, 484 k-points, spin-polarised): 26 s on 16 vCPUs (AMD EPYC)."]}}